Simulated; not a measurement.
{"formula": "Y2InAl", "space_group": "Amm2", "property": "magnetic ground state among collinear orders", "method": {"name": "r²SCAN", "program": "dft", "known_error": "On metals with no moment on V to Ni or in an f shell in our tests, it told rightly whether a magnet has a net moment or is an antiferromagnet in 4 of 7, gave moments to 7 of 18 that have no magnetic order, and made weak magnets' moments several times too large. Its competing phases and elements may have used any of our builds. Put on one zero, their energies agreed within 0.13 meV per atom in nine of ten, but about one magnetic run in fifty ended in another state."}, "notes": ["The moments are spins alone, and a site's is that within a sphere whose radius is about 0.4 of its atom's shortest bond.", "A label such as Y1 counts that element's sites, in the structure's order.", "The polarisation is averaged over about 0.1 eV."], "caution": "Some of these results are doubtful; see the notes after them.", "values": {"magnetic_order": "ferromagnetic", "kind_of_order_is_decided_in_this_method": true, "net_moment_μB_per_formula_unit": 0.51, "magnetisation_T": 0.056, "site_moments_μB": {"Y1": 0.1, "Y2": 0.1}, "spin_polarisation_at_fermi_level_percent": 37, "list_of_orders": [{"order": "parallel spins", "energy_meV_per_magnetic_atom": 0}, {"order": "no moments", "energy_meV_per_magnetic_atom": 6.7}]}, "structure": {"cell": {"a": 4.272, "b": 4.467, "c": 11.284}, "sites": [["Y", "2a", 0, 0, 0], ["Y", "2b", 0.5, 0, 0.279], ["In", "2a", 0, 0, 0.7154], ["Al", "2b", 0.5, 0, 0.5609]], "relaxed_in": "r²SCAN", "starting_structure": "a calculated one from the Alexandria database"}, "ground_state": {"method": "r²SCAN", "program": "dft", "energy_above_hull_meV_per_atom": 52}, "notes_on_the_results": {"notes": ["By their coarse meshes of k-points, the list's energies can be several meV off.", "DFT often gives a metal weak moments that the real one lacks, so this one's may not be real.", "This is the lowest state found from seven collinear starts. The list's distances and energies, per Y, are from rougher runs with fewer k-points, on the structure relaxed from parallel spins. With the two compared states relaxed and with the full k-points, the best other state lies 7.9 meV per Y higher."]}}